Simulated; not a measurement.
{"formula": "TaNbC2", "space_group": "R-3m", "property": "optical response and colour of a metal", "method": {"name": "r²SCAN", "program": "dft", "known_error": "In our tests on 21 metals, its reflectance near 633 nm missed the measured one by 4 percentage points in the median, but by 19 to 28 in copper, TiN and AuAl₂, and in an earlier test by 38 in VN."}, "notes": ["The spectrum is that of independent particles, without local fields or spin–orbit coupling. The free electrons' damping isn't calculated, but taken as 0.1 eV. The transitions between bands are smeared by 0.1 eV, and their lifetimes, which would smooth peaks and dips, are left out.", "A reflectance is a flat surface's at normal incidence, and the colour is that of its mirror reflection in daylight. They and ε are means over polarisations. The film is free-standing and has that mean ε, and the sunlight is AM1.5G. The sphere is far smaller than the wavelength, and a value for a range is a mean over photon energy. The dip is the lowest clear local minimum from 390 to 750 nm, and its place is only rough.", "The lowest plasmon is taken as the first energy at which ε₁ rises through zero with an ε₂ under 2, or under 5 if that zero is sharp. The strongest peak of energy loss can lie far higher. Over 8 eV ε₁ often grazes zero, so the plasmon can be many eV wide, and another zero could have counted. Its energy hasn't been tested against measurement."], "structure": {"cell": {"a": 3.162, "c": 15.501}, "sites": [["Ta", "3a", 0, 0, 0], ["Nb", "3b", 0, 0, 0.5], ["C", "6c", 0, 0, 0.2516]], "relaxed_in": "r²SCAN", "starting_structure": "a calculated one from the Materials Project"}, "values": {"unscreened_plasma_energy_of_free_electrons_eV": 7.29, "least_unscreened_plasma_energy_over_polarisations_eV": 6.83, "polarisation_of_plasmon_and_onset": "none, as they are those of the mean ε", "lowest_plasmon_eV": 18.35, "interband_onset_eV": null, "reflectance_percent": {"450 nm": 31, "550 nm": 47, "633 nm": 59, "650 nm": 61}, "permittivity_at_633_nm": {"ε1": -6.5, "ε2": 9.6}, "dip_in_reflectance": {"wavelength_nm": 430, "reflectance_percent": 30}, "interband_ε2": {"0.5 eV": 56, "0.75 eV": 28, "1 eV": 16, "1.25 eV": 11, "1.5 eV": 9.9, "2 eV": 8.8, "3 eV": 7.1, "5 eV": 13}, "plasmonic_quality_−ε1/ε2_at_633_nm": 0.67, "colour_CIELAB": {"L*": 75, "a*": 5, "b*": 20, "C*": 21}, "sunlight_absorbed_by_an_opaque_piece_percent": 34, "daylight_through_a_10_nm_film_percent": 45, "width_of_hyperbolic_range_eV": 0.0, "absorption_of_a_small_sphere_in_water_um2_per_um3": {"400 to 700 nm": 24, "700 to 1350 nm": 4.6}, "mean_interband_ε2_from_800_to_2500_nm": 20}, "ground_state": {"method": "r²SCAN", "program": "dft", "energy_above_hull_meV_per_atom": 18, "magnetic_order": "none"}, "notes_on_the_results": {"notes": ["The free electrons' plasma energy is 7.29 eV (7.5 across c and 6.8 along c). The mean ε₁ first rises through zero at 2.50 eV, but with an ε₂ of 7.1 that is too damped to count as a plasmon. The lowest zero that is sharp, or has little loss, is the plasmon at 18.35 eV.", "Up to 8 eV, the mean ε₂ of the transitions between bands has a local peak of 16 at 4.2 eV. It is already over 1 at 0.3 eV, the lowest energy that is looked at, so no onset is given. A clear window, in which it stays under 1 just above the plasmon, is looked for only where the plasmon lies under 5 eV.", "At 633 nm, depending on the polarisation, it reflects 58% across c and 61% along c, a contrast of 3 points.", "Between 0.5 and 5 eV, a small sphere of it in water absorbs with its most prominent peak at 2.40 eV, where its cross-section for each volume is 31 μm² per μm³ and ε is −1.2 + 7.2i. The sphere's plasmon needs ε₁ near −3.5 and a small ε₂.", "From 6.09 eV to 6.28 eV, ε₁ is negative for one polarisation and positive for another, and that is the widest of several such stretches. But to count as hyperbolic it has to be larger in size than ε₂ in both, and no such range is 0.05 eV wide. Within that stretch it comes nearest at 6.20 eV, where ε is 0.32 + 9.5i across c and −0.10 + 9.6i along c.", "The remaining notes are on the crystal's structure and ground state.", "The crystal lies 18 meV per atom above another structure of this formula, one from our own calculations in space group P6_3/mmc."]}, "run_times": {"this_property": ["r²SCAN single point with independent-particle optics (4 atoms, 1,372 k-points, 26 empty bands): 11 min on 4 vCPUs (Intel Xeon 6975P-C)."]}}